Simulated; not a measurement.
{"formula": "PtAu2Zn4", "space_group": "Cmmm", "property": "electric field gradients and quadrupole couplings", "method": {"name": "r²SCAN", "program": "dft", "known_error": "These runs use's own PAW data, which differ from the ground state's."}, "notes": ["The gradients are for atoms at rest. Vzz is the tensor's principal value of largest size. A coupling is the size of eQVzz/h, for the isotope's tabulated quadrupole moment Q (Stone, IAEA, INDC(NDS)-0833, 2021). A site's number counts its element's sites in the structure's order.", "Spin–orbit coupling is left out, which can move the gradients at and beside Pt and Au. In our tests it moved some heavy elements' by next to nothing, and Bi's in Bi₂Se₃ by over half.", "We haven't compared a gradient at Pt with measurement, so the known error doesn't cover it."], "caution": "Some of these results are doubtful; see the notes after them.", "structure": {"cell": {"a": 6.371, "b": 8.461, "c": 4.227}, "sites": [["Pt", "2a", 0, 0, 0], ["Au", "4j", 0, 0.2411, 0.5], ["Zn", "4e", 0.25, 0.25, 0], ["Zn", "4h", 0.2768, 0, 0.5]], "relaxed_in": "r²SCAN", "starting_structure": "a calculated one from the Alexandria database"}, "values": {"sites": {"Pt": {"Vzz_1e21_V_per_m2": -7.37, "asymmetry": 0.65}, "Au": {"Vzz_1e21_V_per_m2": 12.1, "asymmetry": 0.35, "Vzz_axis": "along a", "isotope": "197Au", "quadrupole_coupling_size_MHz": 160, "highest_NQR_line_MHz": 81.4}, "Zn1": {"Vzz_1e21_V_per_m2": 7.0, "asymmetry": 0.64, "isotope": "67Zn", "quadrupole_coupling_size_MHz": 20.7, "highest_NQR_line_MHz": 5.8}, "Zn2": {"Vzz_1e21_V_per_m2": 3.46, "asymmetry": 0.16, "isotope": "67Zn", "quadrupole_coupling_size_MHz": 10.2, "highest_NQR_line_MHz": 3.04}}}, "ground_state": {"method": "r²SCAN", "program": "dft", "energy_above_hull_meV_per_atom": 53, "magnetic_order": "none"}, "notes_on_the_results": {"notes": ["By Löwdin's projections in the DFT code, Au's d orbitals hold 9.78 electrons, and dxy + dx²−y² − (dxz + dyz)/2 − dz² is 0.00, with z along the axis of Vzz. These counts move charge from anions to cations, so they compare only between sites with like neighbours, and to about 0.03 electron. A positive imbalance makes Vzz more positive, but uneven p orbitals, which aren't counted, often outweigh it.", "The gradient at Pt is what is left of large parts that cancel.", "The gradient at Au is less sure than the known error says. Those of linear gold(I) were 11 to 38% too small, and those of square-planar gold(III) up to 1.9 mm/s off, most of all where the measured one is near zero.", "At Pt, Zn1 and Zn2, a coarser mesh of k-points may change the gradient by up to a quarter, or by 0.04 × 10²¹ V/m² where it is small."]}, "run_times": {"this_property": ["r²SCAN single point with electric field gradients (7 atoms, 3,380 k-points): 1.9 min on 4 vCPUs (Intel Xeon).", "r²SCAN single point with electric field gradients on a coarser k-mesh as a check (7 atoms, 1,600 k-points): 49 s on 4 vCPUs (Intel Xeon).", "r²SCAN single point (7 atoms, 768 k-points): 29 s on 4 vCPUs (AMD EPYC).", "Together these used 13 vCPU-minutes."]}}